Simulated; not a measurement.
{"formula": "HfTi4Sn", "space_group": "P6/mmm", "property": "plasma frequency and Fermi velocity", "method": {"name": "r²SCAN", "program": "The DFT code and BoltzTraP2 26.3.1", "known_error": "In our tests on 28 metals, its plasma frequencies missed the measured ones by 13% in the median and were mostly too high, most of all in the magnets Fe and FeSn, at 1.7 and 2.6 times the measured."}, "notes": ["BoltzTraP2 interpolated the bands from 396 irreducible k-points. The sums over the Fermi surface are at 300 K, without spin–orbit coupling. The plasma frequency is Drude's, unscreened. All electrons are taken to have one mean free path λ, which isn't calculated. Correlations that make electrons heavier are left out.", "These are the figures of the magnetic order that is given, and can change much with that order."], "caution": "The crystal's structure or ground state is in some doubt; see the notes after the results.", "structure": {"cell": {"a": 4.723, "c": 5.771}, "sites": [["Hf", "1a", 0, 0, 0], ["Ti", "4h", "1/3", "2/3", 0.2471], ["Sn", "1b", 0, 0, 0.5]], "relaxed_in": "r²SCAN", "starting_structure": "a calculated one from the Alexandria database"}, "values": {"plasma_frequency_eV": 1.62, "rms_fermi_velocity_1e5_m_per_s": 2.52, "resistivity_times_mean_free_path_1e-16_ohm_m2": 50.2, "lowest_plasma_frequency_eV": 1.49, "highest_plasma_frequency_eV": 1.68, "resistivity_times_mean_free_path_along_best_axis_1e-16_ohm_m2": 47.7, "resistivity_times_mean_free_path_along_worst_axis_1e-16_ohm_m2": 55.8}, "ground_state": {"method": "r²SCAN", "program": "dft", "energy_above_hull_meV_per_atom": 55, "magnetic_order": "antiferromagnetic"}, "notes_on_the_results": {"notes": ["The plasma frequency is 1.68 eV in the ab plane and 1.49 along c, with a root mean square of 1.62. On their own k-mesh, these sums have 0.29 states per eV and atom at the Fermi level.", "The resistivity times λ is 47.7 × 10⁻¹⁶ Ω m² in the ab plane and 55.8 along c, with a harmonic mean of 50.2.", "The remaining notes are on the crystal's structure and ground state.", "Only some starts reach its moments, and DFT often gives such a metal moments that the real one lacks, so this one's may not be real."]}, "run_times": {"this_property": ["r²SCAN single point with band energies (6 atoms, 1,089 k-points, bands at 70 k-points, spin-polarised): 29 s on 4 vCPUs (AMD EPYC).", "r²SCAN single point with band energies, 4 runs (6 atoms, 1,089 k-points, spin-polarised): from 14 s (bands at 168 k-points) to 25 s (bands at 320 k-points) on 16 vCPUs, summing to 80 s.", "BoltzTraP2, band interpolation and Boltzmann transport, 3 runs (6 atoms, 12 bands): from 4 s (70 irreducible k-points) to 5 s (396 irreducible k-points) on 4 vCPUs (Intel Xeon), summing to 14 s.", "Together these used 24 vCPU-minutes."]}}